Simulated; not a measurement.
{"series": "A film of polar (Pca2₁) Hf₀.₅Zr₀.₅O₂ (001), 8 cation planes thick, at the polar bulk's lattice, between O-ended RuO₂(100) electrodes", "what_changes": "the amount of O at the top face", "about": "These values are gathered from the members' own records, and the series may have further members that aren't given here. A pair of members is compared in the methods that have both. The methods disagree on it if two put it in opposite orders, each by more than any stated margin, and it's otherwise too close to tell if one is within that margin. Signs are counted likewise. A percentage is null where the mean size is within the margin. Agreement between methods doesn't show that they're right.", "quantities": [{"quantity": "the electron barrier at the top electrode, with the polarisation pointing towards it, with HSE06's band edges, in eV", "methods_and_checks": ["Each is a shorted, periodic stack at 0 K, relaxed in r²SCAN+rVV10 in VASP from one domain, with interfaces that the learned potential PET-MAD proposed. The other methods are single points on that structure. The electrodes are strained onto the film, by amounts and in cells that can differ between members. An alloy is one ordered arrangement. A stack with an electrode of pure Fe, Co or Ni has collinear spin, and any other has no spin, even if it's magnetic. A barrier is the distance from the Fermi level to the film's band edge, extrapolated to its outermost cations along the straight line of the electrostatic potential at its middle's atoms, whose slope is the field. In a polar (001) fluorite that line is fitted with a tail from each face, which falls to 31% a plane, so its field is the one that the middle would have without the faces' distortions. The values with HSE06's edges are r²SCAN+rVV10's, moved by HSE06's shift of the edge in the film's bulk, so for one bulk their changes are r²SCAN+rVV10's own. These ideal interfaces miss our marks against measured ones, which are rough, oxidised and full of defects. Our 52 barriers with HSE06's edges are a mean of 0.6 eV (28%) off, counting three that we couldn't calculate as wholly wrong, and their changes between electrodes 0.47 eV (94%), with 71% of signs right. In GaN the Fermi level always came out too near the valence band, by up to 1.2 eV. In our own tests, HSE06 in the whole stack differed from its edges alone by a mean of 0.15 eV, and by up to 0.7 (25%). An electrode twice as thick moved two stacks' barriers by up to 0.07 eV (3%), and Quantum ESPRESSO matched VASP's PBEsol barriers to a mean of 0.01 eV (under 1%). Faces of nearly the same energy can have very different barriers, and the search can miss a lower one. Between HfO₂, Hf₀.₅Zr₀.₅O₂ and ZrO₂ on one electrode, beyond the usual shift between those films, 30% of the barriers differed by over 0.25 eV (14% of their mean), and the worst by 2.5 eV, which can reverse the change on switching. So such a difference may come from the face that was found, and not from the film or electrode."], "members": [{"member": "1 O removed for each outermost cation", "note": "The film is reconstructed at both faces, which can move a barrier by several tenths of an eV. It has doubts on a distorted electrode and spin.", "HSE06's edges on r²SCAN+rVV10's line-up": 2.79}, {"member": "no change", "note": "The film is reconstructed at both faces, which can move a barrier by several tenths of an eV. It has doubts on spin.", "HSE06's edges on r²SCAN+rVV10's line-up": 2.56}, {"member": "1/2 O added for each outermost cation", "note": "The film is reconstructed at both faces, which can move a barrier by several tenths of an eV. It has doubts on spin.", "HSE06's edges on r²SCAN+rVV10's line-up": 4.51}, {"member": "1 O added for each outermost cation", "note": "The film is reconstructed at both faces, which can move a barrier by several tenths of an eV. It has doubts on spin. ", "HSE06's edges on r²SCAN+rVV10's line-up": 5.58}]}, {"quantity": "the electron barrier at the top electrode, with the polarisation pointing towards it, in eV", "methods_and_checks": ["Each is a shorted, periodic stack at 0 K, relaxed in r²SCAN+rVV10 in VASP from one domain, with interfaces that the learned potential PET-MAD proposed. The other methods are single points on that structure. The electrodes are strained onto the film, by amounts and in cells that can differ between members. An alloy is one ordered arrangement. A stack with an electrode of pure Fe, Co or Ni has collinear spin, and any other has no spin, even if it's magnetic. A barrier is the distance from the Fermi level to the film's band edge, extrapolated to its outermost cations along the straight line of the electrostatic potential at its middle's atoms, whose slope is the field. In a polar (001) fluorite that line is fitted with a tail from each face, which falls to 31% a plane, so its field is the one that the middle would have without the faces' distortions. These ideal interfaces miss our marks against measured ones, which are rough, oxidised and full of defects. Our 52 barriers with HSE06's edges are a mean of 0.6 eV (28%) off, counting three that we couldn't calculate as wholly wrong, and their changes between electrodes 0.47 eV (94%), with 71% of signs right. In GaN the Fermi level always came out too near the valence band, by up to 1.2 eV. In our own tests, HSE06 in the whole stack differed from its edges alone by a mean of 0.15 eV, and by up to 0.7 (25%). An electrode twice as thick moved two stacks' barriers by up to 0.07 eV (3%), and Quantum ESPRESSO matched VASP's PBEsol barriers to a mean of 0.01 eV (under 1%). Faces of nearly the same energy can have very different barriers, and the search can miss a lower one. Between HfO₂, Hf₀.₅Zr₀.₅O₂ and ZrO₂ on one electrode, beyond the usual shift between those films, 30% of the barriers differed by over 0.25 eV (14% of their mean), and the worst by 2.5 eV, which can reverse the change on switching. So such a difference may come from the face that was found, and not from the film or electrode."], "members": [{"member": "1 O removed for each outermost cation", "note": "The film is reconstructed at both faces, which can move a barrier by several tenths of an eV. It has doubts on a distorted electrode and spin.", "r²SCAN+rVV10": 2.36, "PBEsol": 2.04, "LDA": 2.0, "RPBE": 2.15, "TASK": 2.78}, {"member": "no change", "note": "The film is reconstructed at both faces, which can move a barrier by several tenths of an eV. It has doubts on spin.", "r²SCAN+rVV10": 2.14, "PBEsol": 1.78, "LDA": 1.73, "RPBE": 1.9, "TASK": 2.57}, {"member": "1/2 O added for each outermost cation", "note": "The film is reconstructed at both faces, which can move a barrier by several tenths of an eV. It has doubts on spin.", "r²SCAN+rVV10": 4.09, "PBEsol": 3.58, "LDA": 3.52, "RPBE": 3.7, "TASK": 4.71}, {"member": "1 O added for each outermost cation", "note": "The film is reconstructed at both faces, which can move a barrier by several tenths of an eV. It has doubts on spin. ", "r²SCAN+rVV10": 5.16, "PBEsol": 4.57, "LDA": 4.52, "RPBE": 4.69, "TASK": 5.91}], "agreement": {"margin": 0.05, "all methods": {"on_each_member's_sign": {"agree": 4, "disagree": 0}, "on_each_pair's_order": {"agree": 6, "disagree": 0}}, "PBEsol against r²SCAN+rVV10": {"on_each_member's_sign": {"agree": 4, "disagree": 0}, "on_each_pair's_order": {"agree": 6, "disagree": 0}, "mean_difference": -0.445, "mean_absolute_difference_as_percent_of_the_mean_size": 12.9, "mean_absolute_difference_in_changes_between_members_as_percent_of_their_mean_size": 8.9}, "LDA against r²SCAN+rVV10": {"on_each_member's_sign": {"agree": 4, "disagree": 0}, "on_each_pair's_order": {"agree": 6, "disagree": 0}, "mean_difference": -0.495, "mean_absolute_difference_as_percent_of_the_mean_size": 14.4, "mean_absolute_difference_in_changes_between_members_as_percent_of_their_mean_size": 9.3}, "RPBE against r²SCAN+rVV10": {"on_each_member's_sign": {"agree": 4, "disagree": 0}, "on_each_pair's_order": {"agree": 6, "disagree": 0}, "mean_difference": -0.327, "mean_absolute_difference_as_percent_of_the_mean_size": 9.5, "mean_absolute_difference_in_changes_between_members_as_percent_of_their_mean_size": 8.6}, "TASK against r²SCAN+rVV10": {"on_each_member's_sign": {"agree": 4, "disagree": 0}, "on_each_pair's_order": {"agree": 6, "disagree": 0}, "mean_difference": 0.555, "mean_absolute_difference_as_percent_of_the_mean_size": 16.1, "mean_absolute_difference_in_changes_between_members_as_percent_of_their_mean_size": 10.9}}}, {"quantity": "the electron barrier at the top electrode, with the polarisation pointing away from it, with HSE06's band edges, in eV", "methods_and_checks": ["Each is a shorted, periodic stack at 0 K, relaxed in r²SCAN+rVV10 in VASP from one domain, with interfaces that the learned potential PET-MAD proposed. The other methods are single points on that structure. The electrodes are strained onto the film, by amounts and in cells that can differ between members. An alloy is one ordered arrangement. A stack with an electrode of pure Fe, Co or Ni has collinear spin, and any other has no spin, even if it's magnetic. A barrier is the distance from the Fermi level to the film's band edge, extrapolated to its outermost cations along the straight line of the electrostatic potential at its middle's atoms, whose slope is the field. In a polar (001) fluorite that line is fitted with a tail from each face, which falls to 31% a plane, so its field is the one that the middle would have without the faces' distortions. The values with HSE06's edges are r²SCAN+rVV10's, moved by HSE06's shift of the edge in the film's bulk, so for one bulk their changes are r²SCAN+rVV10's own. These ideal interfaces miss our marks against measured ones, which are rough, oxidised and full of defects. Our 52 barriers with HSE06's edges are a mean of 0.6 eV (28%) off, counting three that we couldn't calculate as wholly wrong, and their changes between electrodes 0.47 eV (94%), with 71% of signs right. In GaN the Fermi level always came out too near the valence band, by up to 1.2 eV. In our own tests, HSE06 in the whole stack differed from its edges alone by a mean of 0.15 eV, and by up to 0.7 (25%). An electrode twice as thick moved two stacks' barriers by up to 0.07 eV (3%), and Quantum ESPRESSO matched VASP's PBEsol barriers to a mean of 0.01 eV (under 1%). Faces of nearly the same energy can have very different barriers, and the search can miss a lower one. Between HfO₂, Hf₀.₅Zr₀.₅O₂ and ZrO₂ on one electrode, beyond the usual shift between those films, 30% of the barriers differed by over 0.25 eV (14% of their mean), and the worst by 2.5 eV, which can reverse the change on switching. So such a difference may come from the face that was found, and not from the film or electrode."], "members": [{"member": "1 O removed for each outermost cation", "note": "The film is reconstructed at both faces, which can move a barrier by several tenths of an eV. It has doubts on a distorted electrode and spin.", "HSE06's edges on r²SCAN+rVV10's line-up": 2.65}, {"member": "1/2 O removed for each outermost cation", "note": "Polarised upwards: All of its layers became distorted or tetragonal. Its middle is no longer one crystal: its layers differ, or its cells side by side do, as in domains. So no barrier or polarisation is given. The film is reconstructed at both faces, which can move a barrier by several tenths of an eV. It has doubts on a distorted electrode and spin. ", "HSE06's edges on r²SCAN+rVV10's line-up": 2.6}, {"member": "no change", "note": "The film is reconstructed at both faces, which can move a barrier by several tenths of an eV. It has doubts on spin.", "HSE06's edges on r²SCAN+rVV10's line-up": 4.16}, {"member": "1/2 O added for each outermost cation", "note": "The film is reconstructed at both faces, which can move a barrier by several tenths of an eV. It has doubts on spin.", "HSE06's edges on r²SCAN+rVV10's line-up": 4.55}, {"member": "1 O added for each outermost cation", "note": "The film is reconstructed at both faces, which can move a barrier by several tenths of an eV. It has doubts on spin. ", "HSE06's edges on r²SCAN+rVV10's line-up": 4.36}]}, {"quantity": "the electron barrier at the top electrode, with the polarisation pointing away from it, in eV", "methods_and_checks": ["Each is a shorted, periodic stack at 0 K, relaxed in r²SCAN+rVV10 in VASP from one domain, with interfaces that the learned potential PET-MAD proposed. The other methods are single points on that structure. The electrodes are strained onto the film, by amounts and in cells that can differ between members. An alloy is one ordered arrangement. A stack with an electrode of pure Fe, Co or Ni has collinear spin, and any other has no spin, even if it's magnetic. A barrier is the distance from the Fermi level to the film's band edge, extrapolated to its outermost cations along the straight line of the electrostatic potential at its middle's atoms, whose slope is the field. In a polar (001) fluorite that line is fitted with a tail from each face, which falls to 31% a plane, so its field is the one that the middle would have without the faces' distortions. These ideal interfaces miss our marks against measured ones, which are rough, oxidised and full of defects. Our 52 barriers with HSE06's edges are a mean of 0.6 eV (28%) off, counting three that we couldn't calculate as wholly wrong, and their changes between electrodes 0.47 eV (94%), with 71% of signs right. In GaN the Fermi level always came out too near the valence band, by up to 1.2 eV. In our own tests, HSE06 in the whole stack differed from its edges alone by a mean of 0.15 eV, and by up to 0.7 (25%). An electrode twice as thick moved two stacks' barriers by up to 0.07 eV (3%), and Quantum ESPRESSO matched VASP's PBEsol barriers to a mean of 0.01 eV (under 1%). Faces of nearly the same energy can have very different barriers, and the search can miss a lower one. Between HfO₂, Hf₀.₅Zr₀.₅O₂ and ZrO₂ on one electrode, beyond the usual shift between those films, 30% of the barriers differed by over 0.25 eV (14% of their mean), and the worst by 2.5 eV, which can reverse the change on switching. So such a difference may come from the face that was found, and not from the film or electrode."], "members": [{"member": "1 O removed for each outermost cation", "note": "The film is reconstructed at both faces, which can move a barrier by several tenths of an eV. It has doubts on a distorted electrode and spin.", "r²SCAN+rVV10": 2.23, "PBEsol": 1.9, "LDA": 1.86, "RPBE": 1.98, "TASK": 2.6}, {"member": "1/2 O removed for each outermost cation", "note": "Polarised upwards: All of its layers became distorted or tetragonal. Its middle is no longer one crystal: its layers differ, or its cells side by side do, as in domains. So no barrier or polarisation is given. The film is reconstructed at both faces, which can move a barrier by several tenths of an eV. It has doubts on a distorted electrode and spin. ", "r²SCAN+rVV10": 2.17, "PBEsol": 1.83, "LDA": 1.79, "RPBE": 1.92, "TASK": 2.56}, {"member": "no change", "note": "The film is reconstructed at both faces, which can move a barrier by several tenths of an eV. It has doubts on spin.", "r²SCAN+rVV10": 3.73, "PBEsol": 3.22, "LDA": 3.17, "RPBE": 3.34, "TASK": 4.3}, {"member": "1/2 O added for each outermost cation", "note": "The film is reconstructed at both faces, which can move a barrier by several tenths of an eV. It has doubts on spin.", "r²SCAN+rVV10": 4.13, "PBEsol": 3.58, "LDA": 3.55, "RPBE": 3.71, "TASK": 4.73}, {"member": "1 O added for each outermost cation", "note": "The film is reconstructed at both faces, which can move a barrier by several tenths of an eV. It has doubts on spin. ", "r²SCAN+rVV10": 3.94, "PBEsol": 3.41, "LDA": 3.37, "RPBE": 3.52, "TASK": 4.52}], "agreement": {"margin": 0.05, "all methods": {"on_each_member's_sign": {"agree": 5, "disagree": 0}, "on_each_pair's_order": {"agree": 9, "disagree": 0, "too_close_to_tell": 1}}, "PBEsol against r²SCAN+rVV10": {"on_each_member's_sign": {"agree": 5, "disagree": 0}, "on_each_pair's_order": {"agree": 10, "disagree": 0}, "mean_difference": -0.452, "mean_absolute_difference_as_percent_of_the_mean_size": 14.0, "mean_absolute_difference_in_changes_between_members_as_percent_of_their_mean_size": 11.2}, "LDA against r²SCAN+rVV10": {"on_each_member's_sign": {"agree": 5, "disagree": 0}, "on_each_pair's_order": {"agree": 10, "disagree": 0}, "mean_difference": -0.492, "mean_absolute_difference_as_percent_of_the_mean_size": 15.2, "mean_absolute_difference_in_changes_between_members_as_percent_of_their_mean_size": 10.8}, "RPBE against r²SCAN+rVV10": {"on_each_member's_sign": {"agree": 5, "disagree": 0}, "on_each_pair's_order": {"agree": 10, "disagree": 0}, "mean_difference": -0.346, "mean_absolute_difference_as_percent_of_the_mean_size": 10.7, "mean_absolute_difference_in_changes_between_members_as_percent_of_their_mean_size": 9.1}, "TASK against r²SCAN+rVV10": {"on_each_member's_sign": {"agree": 5, "disagree": 0}, "on_each_pair's_order": {"agree": 9, "disagree": 0, "too_close_to_tell": 1}, "mean_difference": 0.502, "mean_absolute_difference_as_percent_of_the_mean_size": 15.5, "mean_absolute_difference_in_changes_between_members_as_percent_of_their_mean_size": 11.5}}}, {"quantity": "the upward polarisation in the film's middle, as a share of the bulk's at the same strain, after relaxing from the upward state", "methods_and_checks": ["Each is a shorted, periodic stack at 0 K, relaxed in r²SCAN+rVV10 in VASP from one domain, with interfaces that the learned potential PET-MAD proposed. The other methods are single points on that structure. The electrodes are strained onto the film, by amounts and in cells that can differ between members. An alloy is one ordered arrangement. A stack with an electrode of pure Fe, Co or Ni has collinear spin, and any other has no spin, even if it's magnetic. The barriers' changes on switching also miss our mark. Eight are a mean of 0.7 eV (130%) from measured ones, which is worse than guessing no change. SrRuO₃'s screening length on BaTiO₃ is 2.1 and 3.4 times two measured ones. An electrode twice as thick moved two stacks' changes by 0.05 eV (14 and 10%). Faces of nearly the same energy can have very different barriers, and the search can miss a lower one. Between HfO₂, Hf₀.₅Zr₀.₅O₂ and ZrO₂ on one electrode, beyond the usual shift between those films, 30% of the barriers differed by over 0.25 eV (14% of their mean), and the worst by 2.5 eV, which can reverse the change on switching. So such a difference may come from the face that was found, and not from the film or electrode."], "members": [{"member": "1 O removed for each outermost cation", "note": "The film is reconstructed at both faces, which can move a barrier by several tenths of an eV. It has doubts on a distorted electrode and spin.", "r²SCAN+rVV10": 0.77}, {"member": "1/2 O removed for each outermost cation", "note": "Polarised upwards: All of its layers became distorted or tetragonal. Its middle is no longer one crystal: its layers differ, or its cells side by side do, as in domains. So no barrier or polarisation is given. The film is reconstructed at both faces, which can move a barrier by several tenths of an eV. It has doubts on a distorted electrode and spin. "}, {"member": "no change", "note": "The film is reconstructed at both faces, which can move a barrier by several tenths of an eV. It has doubts on spin.", "r²SCAN+rVV10": 0.64}, {"member": "1/2 O added for each outermost cation", "note": "The film is reconstructed at both faces, which can move a barrier by several tenths of an eV. It has doubts on spin.", "r²SCAN+rVV10": 1.07}, {"member": "1 O added for each outermost cation", "note": "The film is reconstructed at both faces, which can move a barrier by several tenths of an eV. It has doubts on spin. ", "r²SCAN+rVV10": 1.24}]}, {"quantity": "the downward polarisation in the film's middle, as a share of the bulk's at the same strain, after relaxing from the downward state", "methods_and_checks": ["Each is a shorted, periodic stack at 0 K, relaxed in r²SCAN+rVV10 in VASP from one domain, with interfaces that the learned potential PET-MAD proposed. The other methods are single points on that structure. The electrodes are strained onto the film, by amounts and in cells that can differ between members. An alloy is one ordered arrangement. A stack with an electrode of pure Fe, Co or Ni has collinear spin, and any other has no spin, even if it's magnetic. The barriers' changes on switching also miss our mark. Eight are a mean of 0.7 eV (130%) from measured ones, which is worse than guessing no change. SrRuO₃'s screening length on BaTiO₃ is 2.1 and 3.4 times two measured ones. An electrode twice as thick moved two stacks' changes by 0.05 eV (14 and 10%). Faces of nearly the same energy can have very different barriers, and the search can miss a lower one. Between HfO₂, Hf₀.₅Zr₀.₅O₂ and ZrO₂ on one electrode, beyond the usual shift between those films, 30% of the barriers differed by over 0.25 eV (14% of their mean), and the worst by 2.5 eV, which can reverse the change on switching. So such a difference may come from the face that was found, and not from the film or electrode."], "members": [{"member": "1 O removed for each outermost cation", "note": "The film is reconstructed at both faces, which can move a barrier by several tenths of an eV. It has doubts on a distorted electrode and spin.", "r²SCAN+rVV10": 0.94}, {"member": "1/2 O removed for each outermost cation", "note": "Polarised upwards: All of its layers became distorted or tetragonal. Its middle is no longer one crystal: its layers differ, or its cells side by side do, as in domains. So no barrier or polarisation is given. The film is reconstructed at both faces, which can move a barrier by several tenths of an eV. It has doubts on a distorted electrode and spin. ", "r²SCAN+rVV10": 0.95}, {"member": "1/2 O added for each outermost cation", "note": "The film is reconstructed at both faces, which can move a barrier by several tenths of an eV. It has doubts on spin.", "r²SCAN+rVV10": 0.56}, {"member": "1 O added for each outermost cation", "note": "The film is reconstructed at both faces, which can move a barrier by several tenths of an eV. It has doubts on spin. ", "r²SCAN+rVV10": 0.61}]}, {"quantity": "the top electrode's electron barrier with the polarisation pointing away from it, less that with it pointing towards it, in eV", "methods_and_checks": ["Each is a shorted, periodic stack at 0 K, relaxed in r²SCAN+rVV10 in VASP from one domain, with interfaces that the learned potential PET-MAD proposed. The other methods are single points on that structure. The electrodes are strained onto the film, by amounts and in cells that can differ between members. An alloy is one ordered arrangement. A stack with an electrode of pure Fe, Co or Ni has collinear spin, and any other has no spin, even if it's magnetic. A barrier is the distance from the Fermi level to the film's band edge, extrapolated to its outermost cations along the straight line of the electrostatic potential at its middle's atoms, whose slope is the field. In a polar (001) fluorite that line is fitted with a tail from each face, which falls to 31% a plane, so its field is the one that the middle would have without the faces' distortions. A cubic electrode on a perovskite starts from one registry in both polarities, and otherwise each polarity has its own lowest interfaces. A change in their bonding can outweigh the imperfect screening, and reverse the sign. The barriers' changes on switching also miss our mark. Eight are a mean of 0.7 eV (130%) from measured ones, which is worse than guessing no change. SrRuO₃'s screening length on BaTiO₃ is 2.1 and 3.4 times two measured ones. An electrode twice as thick moved two stacks' changes by 0.05 eV (14 and 10%). Faces of nearly the same energy can have very different barriers, and the search can miss a lower one. Between HfO₂, Hf₀.₅Zr₀.₅O₂ and ZrO₂ on one electrode, beyond the usual shift between those films, 30% of the barriers differed by over 0.25 eV (14% of their mean), and the worst by 2.5 eV, which can reverse the change on switching. So such a difference may come from the face that was found, and not from the film or electrode."], "members": [{"member": "1 O removed for each outermost cation", "note": "The film is reconstructed at both faces, which can move a barrier by several tenths of an eV. It has doubts on a distorted electrode and spin.", "r²SCAN+rVV10": -0.14, "PBEsol": -0.14, "LDA": -0.14, "RPBE": -0.17, "TASK": -0.18}, {"member": "no change", "note": "The film is reconstructed at both faces, which can move a barrier by several tenths of an eV. It has doubts on spin.", "r²SCAN+rVV10": 1.59, "PBEsol": 1.44, "LDA": 1.44, "RPBE": 1.44, "TASK": 1.73}, {"member": "1/2 O added for each outermost cation", "note": "The film is reconstructed at both faces, which can move a barrier by several tenths of an eV. It has doubts on spin.", "r²SCAN+rVV10": 0.04, "PBEsol": 0.0, "LDA": 0.02, "RPBE": 0.01, "TASK": 0.02}, {"member": "1 O added for each outermost cation", "note": "The film is reconstructed at both faces, which can move a barrier by several tenths of an eV. It has doubts on spin. ", "r²SCAN+rVV10": -1.22, "PBEsol": -1.17, "LDA": -1.16, "RPBE": -1.16, "TASK": -1.39}], "agreement": {"margin": 0.05, "all methods": {"on_each_member's_sign": {"agree": 3, "disagree": 0, "too_close_to_tell": 1}, "on_each_pair's_order": {"agree": 6, "disagree": 0}}, "PBEsol against r²SCAN+rVV10": {"on_each_member's_sign": {"agree": 3, "disagree": 0, "too_close_to_tell": 1}, "on_each_pair's_order": {"agree": 6, "disagree": 0}, "mean_difference": -0.035, "mean_absolute_difference_as_percent_of_the_mean_size": 8.0, "mean_absolute_difference_in_changes_between_members_as_percent_of_their_mean_size": 7.4}, "LDA against r²SCAN+rVV10": {"on_each_member's_sign": {"agree": 3, "disagree": 0, "too_close_to_tell": 1}, "on_each_pair's_order": {"agree": 6, "disagree": 0}, "mean_difference": -0.0275, "mean_absolute_difference_as_percent_of_the_mean_size": 7.7, "mean_absolute_difference_in_changes_between_members_as_percent_of_their_mean_size": 7.5}, "RPBE against r²SCAN+rVV10": {"on_each_member's_sign": {"agree": 3, "disagree": 0, "too_close_to_tell": 1}, "on_each_pair's_order": {"agree": 6, "disagree": 0}, "mean_difference": -0.0375, "mean_absolute_difference_as_percent_of_the_mean_size": 9.0, "mean_absolute_difference_in_changes_between_members_as_percent_of_their_mean_size": 7.3}, "TASK against r²SCAN+rVV10": {"on_each_member's_sign": {"agree": 3, "disagree": 0, "too_close_to_tell": 1}, "on_each_pair's_order": {"agree": 6, "disagree": 0}, "mean_difference": -0.0225, "mean_absolute_difference_as_percent_of_the_mean_size": 12.4, "mean_absolute_difference_in_changes_between_members_as_percent_of_their_mean_size": 11.0}}}, {"quantity": "the top electrode's effective screening length, in Å", "methods_and_checks": ["Each is a shorted, periodic stack at 0 K, relaxed in r²SCAN+rVV10 in VASP from one domain, with interfaces that the learned potential PET-MAD proposed. The other methods are single points on that structure. The electrodes are strained onto the film, by amounts and in cells that can differ between members. An alloy is one ordered arrangement. A stack with an electrode of pure Fe, Co or Ni has collinear spin, and any other has no spin, even if it's magnetic. A barrier is the distance from the Fermi level to the film's band edge, extrapolated to its outermost cations along the straight line of the electrostatic potential at its middle's atoms, whose slope is the field. In a polar (001) fluorite that line is fitted with a tail from each face, which falls to 31% a plane, so its field is the one that the middle would have without the faces' distortions. The effective screening length is ε₀ times the barrier's change on switching, over the displacement field's. A cubic electrode on a perovskite starts from one registry in both polarities, and otherwise each polarity has its own lowest interfaces. A change in their bonding can outweigh the imperfect screening, and reverse the sign. The barriers' changes on switching also miss our mark. Eight are a mean of 0.7 eV (130%) from measured ones, which is worse than guessing no change. SrRuO₃'s screening length on BaTiO₃ is 2.1 and 3.4 times two measured ones. An electrode twice as thick moved two stacks' changes by 0.05 eV (14 and 10%). Faces of nearly the same energy can have very different barriers, and the search can miss a lower one. Between HfO₂, Hf₀.₅Zr₀.₅O₂ and ZrO₂ on one electrode, beyond the usual shift between those films, 30% of the barriers differed by over 0.25 eV (14% of their mean), and the worst by 2.5 eV, which can reverse the change on switching. So such a difference may come from the face that was found, and not from the film or electrode."], "members": [{"member": "1 O removed for each outermost cation", "note": "The film is reconstructed at both faces, which can move a barrier by several tenths of an eV. It has doubts on a distorted electrode and spin.", "r²SCAN+rVV10": -0.013}, {"member": "no change", "note": "The film is reconstructed at both faces, which can move a barrier by several tenths of an eV. It has doubts on spin.", "r²SCAN+rVV10": 0.23}, {"member": "1/2 O added for each outermost cation", "note": "The film is reconstructed at both faces, which can move a barrier by several tenths of an eV. It has doubts on spin.", "r²SCAN+rVV10": 0.004}, {"member": "1 O added for each outermost cation", "note": "The film is reconstructed at both faces, which can move a barrier by several tenths of an eV. It has doubts on spin. ", "r²SCAN+rVV10": -0.108}]}, {"quantity": "the built-in voltage, as the top's electron barrier less the bottom's at no displacement field, in V", "methods_and_checks": ["Each is a shorted, periodic stack at 0 K, relaxed in r²SCAN+rVV10 in VASP from one domain, with interfaces that the learned potential PET-MAD proposed. The other methods are single points on that structure. The electrodes are strained onto the film, by amounts and in cells that can differ between members. An alloy is one ordered arrangement. A stack with an electrode of pure Fe, Co or Ni has collinear spin, and any other has no spin, even if it's magnetic. A barrier is the distance from the Fermi level to the film's band edge, extrapolated to its outermost cations along the straight line of the electrostatic potential at its middle's atoms, whose slope is the field. In a polar (001) fluorite that line is fitted with a tail from each face, which falls to 31% a plane, so its field is the one that the middle would have without the faces' distortions. The four built-in voltages that we checked against measurements were a mean of 1.3 V (about 190%) off, and two had the wrong sign. Faces of nearly the same energy can have very different barriers, and the search can miss a lower one. Between HfO₂, Hf₀.₅Zr₀.₅O₂ and ZrO₂ on one electrode, beyond the usual shift between those films, 30% of the barriers differed by over 0.25 eV (14% of their mean), and the worst by 2.5 eV, which can reverse the change on switching. So such a difference may come from the face that was found, and not from the film or electrode."], "members": [{"member": "1 O removed for each outermost cation", "note": "The film is reconstructed at both faces, which can move a barrier by several tenths of an eV. It has doubts on a distorted electrode and spin.", "r²SCAN+rVV10": -0.48, "PBEsol": -0.38, "LDA": -0.38, "RPBE": -0.41, "TASK": -0.58}, {"member": "1/2 O added for each outermost cation", "note": "The film is reconstructed at both faces, which can move a barrier by several tenths of an eV. It has doubts on spin.", "r²SCAN+rVV10": 1.46, "PBEsol": 1.33, "LDA": 1.34, "RPBE": 1.34, "TASK": 1.59}, {"member": "1 O added for each outermost cation", "note": "The film is reconstructed at both faces, which can move a barrier by several tenths of an eV. It has doubts on spin. ", "r²SCAN+rVV10": 1.75, "PBEsol": 1.6, "LDA": 1.61, "RPBE": 1.61, "TASK": 1.9}], "agreement": {"margin": 0.05, "all methods": {"on_each_member's_sign": {"agree": 3, "disagree": 0}, "on_each_pair's_order": {"agree": 3, "disagree": 0}}, "PBEsol against r²SCAN+rVV10": {"on_each_member's_sign": {"agree": 3, "disagree": 0}, "on_each_pair's_order": {"agree": 3, "disagree": 0}, "mean_difference": -0.06, "mean_absolute_difference_as_percent_of_the_mean_size": 10.3, "mean_absolute_difference_in_changes_between_members_as_percent_of_their_mean_size": 11.2}, "LDA against r²SCAN+rVV10": {"on_each_member's_sign": {"agree": 3, "disagree": 0}, "on_each_pair's_order": {"agree": 3, "disagree": 0}, "mean_difference": -0.0533, "mean_absolute_difference_as_percent_of_the_mean_size": 9.8, "mean_absolute_difference_in_changes_between_members_as_percent_of_their_mean_size": 10.8}, "RPBE against r²SCAN+rVV10": {"on_each_member's_sign": {"agree": 3, "disagree": 0}, "on_each_pair's_order": {"agree": 3, "disagree": 0}, "mean_difference": -0.0633, "mean_absolute_difference_as_percent_of_the_mean_size": 8.9, "mean_absolute_difference_in_changes_between_members_as_percent_of_their_mean_size": 9.4}, "TASK against r²SCAN+rVV10": {"on_each_member's_sign": {"agree": 3, "disagree": 0}, "on_each_pair's_order": {"agree": 3, "disagree": 0}, "mean_difference": 0.06, "mean_absolute_difference_as_percent_of_the_mean_size": 10.3, "mean_absolute_difference_in_changes_between_members_as_percent_of_their_mean_size": 11.2}}}, {"quantity": "the energy polarised upwards less downwards, in J/m²", "methods_and_checks": ["Each is a shorted, periodic stack at 0 K, relaxed in r²SCAN+rVV10 in VASP from one domain, with interfaces that the learned potential PET-MAD proposed. The other methods are single points on that structure. The electrodes are strained onto the film, by amounts and in cells that can differ between members. An alloy is one ordered arrangement. A stack with an electrode of pure Fe, Co or Ni has collinear spin, and any other has no spin, even if it's magnetic. These energies have no measured values to be checked against. Faces of nearly the same energy can have very different barriers, and the search can miss a lower one. Between HfO₂, Hf₀.₅Zr₀.₅O₂ and ZrO₂ on one electrode, beyond the usual shift between those films, 30% of the barriers differed by over 0.25 eV (14% of their mean), and the worst by 2.5 eV, which can reverse the change on switching. So such a difference may come from the face that was found, and not from the film or electrode."], "members": [{"member": "1 O removed for each outermost cation", "note": "The film is reconstructed at both faces, which can move a barrier by several tenths of an eV. It has doubts on a distorted electrode and spin.", "r²SCAN+rVV10": 0.37, "PBEsol": 0.27, "LDA": 0.29, "RPBE": 0.34}, {"member": "1/2 O added for each outermost cation", "note": "The film is reconstructed at both faces, which can move a barrier by several tenths of an eV. It has doubts on spin.", "r²SCAN+rVV10": -0.67, "PBEsol": -0.71, "LDA": -0.73, "RPBE": -0.57}, {"member": "1 O added for each outermost cation", "note": "The film is reconstructed at both faces, which can move a barrier by several tenths of an eV. It has doubts on spin. ", "r²SCAN+rVV10": -0.85, "PBEsol": -0.92, "LDA": -0.92, "RPBE": -0.81}], "agreement": {"margin": 0.03, "all methods": {"on_each_member's_sign": {"agree": 3, "disagree": 0}, "on_each_pair's_order": {"agree": 3, "disagree": 0}}, "PBEsol against r²SCAN+rVV10": {"on_each_member's_sign": {"agree": 3, "disagree": 0}, "on_each_pair's_order": {"agree": 3, "disagree": 0}, "mean_difference": -0.07, "mean_absolute_difference_as_percent_of_the_mean_size": 11.1, "mean_absolute_difference_in_changes_between_members_as_percent_of_their_mean_size": 4.9}, "LDA against r²SCAN+rVV10": {"on_each_member's_sign": {"agree": 3, "disagree": 0}, "on_each_pair's_order": {"agree": 3, "disagree": 0}, "mean_difference": -0.07, "mean_absolute_difference_as_percent_of_the_mean_size": 11.1, "mean_absolute_difference_in_changes_between_members_as_percent_of_their_mean_size": 1.6}, "RPBE against r²SCAN+rVV10": {"on_each_member's_sign": {"agree": 3, "disagree": 0}, "on_each_pair's_order": {"agree": 3, "disagree": 0}, "mean_difference": 0.0367, "mean_absolute_difference_as_percent_of_the_mean_size": 9.0, "mean_absolute_difference_in_changes_between_members_as_percent_of_their_mean_size": 10.7}}}, {"quantity": "the energy of the change, with the film polarised upwards, in eV for each atom or OH added, removed or replaced, against the gases' molecules", "methods_and_checks": ["Each is a shorted, periodic stack at 0 K, relaxed in r²SCAN+rVV10 in VASP from one domain, with interfaces that the learned potential PET-MAD proposed. The other methods are single points on that structure. The electrodes are strained onto the film, by amounts and in cells that can differ between members. An alloy is one ordered arrangement. A stack with an electrode of pure Fe, Co or Ni has collinear spin, and any other has no spin, even if it's magnetic. These energies have no measured values to be checked against. Faces of nearly the same energy can have very different barriers, and the search can miss a lower one. Between HfO₂, Hf₀.₅Zr₀.₅O₂ and ZrO₂ on one electrode, beyond the usual shift between those films, 30% of the barriers differed by over 0.25 eV (14% of their mean), and the worst by 2.5 eV, which can reverse the change on switching. So such a difference may come from the face that was found, and not from the film or electrode."], "members": [{"member": "1 O removed for each outermost cation", "note": "The film is reconstructed at both faces, which can move a barrier by several tenths of an eV. It has doubts on a distorted electrode and spin.", "r²SCAN+rVV10": 3.06, "PBEsol": 2.96, "LDA": 3.44, "RPBE": 2.36}, {"member": "1/2 O added for each outermost cation", "note": "The film is reconstructed at both faces, which can move a barrier by several tenths of an eV. It has doubts on spin.", "r²SCAN+rVV10": -0.53, "PBEsol": -0.63, "LDA": -1.01, "RPBE": 0.01}, {"member": "1 O added for each outermost cation", "note": "The film is reconstructed at both faces, which can move a barrier by several tenths of an eV. It has doubts on spin. ", "r²SCAN+rVV10": -0.13, "PBEsol": -0.25, "LDA": -0.59, "RPBE": 0.27}], "agreement": {"margin": 0.05, "all methods": {"on_each_member's_sign": {"agree": 1, "disagree": 1, "too_close_to_tell": 1}, "on_each_pair's_order": {"agree": 3, "disagree": 0}}, "PBEsol against r²SCAN+rVV10": {"on_each_member's_sign": {"agree": 3, "disagree": 0}, "on_each_pair's_order": {"agree": 3, "disagree": 0}, "mean_difference": -0.107, "mean_absolute_difference_as_percent_of_the_mean_size": 8.6, "mean_absolute_difference_in_changes_between_members_as_percent_of_their_mean_size": 0.6}, "LDA against r²SCAN+rVV10": {"on_each_member's_sign": {"agree": 3, "disagree": 0}, "on_each_pair's_order": {"agree": 3, "disagree": 0}, "mean_difference": -0.187, "mean_absolute_difference_as_percent_of_the_mean_size": 35.5, "mean_absolute_difference_in_changes_between_members_as_percent_of_their_mean_size": 24.0}, "RPBE against r²SCAN+rVV10": {"on_each_member's_sign": {"agree": 1, "disagree": 1, "too_close_to_tell": 1}, "on_each_pair's_order": {"agree": 3, "disagree": 0}, "mean_difference": 0.08, "mean_absolute_difference_as_percent_of_the_mean_size": 44.1, "mean_absolute_difference_in_changes_between_members_as_percent_of_their_mean_size": 34.5}}}, {"quantity": "the energy of the change, with the film polarised downwards, in eV for each atom or OH added, removed or replaced, against the gases' molecules", "methods_and_checks": ["Each is a shorted, periodic stack at 0 K, relaxed in r²SCAN+rVV10 in VASP from one domain, with interfaces that the learned potential PET-MAD proposed. The other methods are single points on that structure. The electrodes are strained onto the film, by amounts and in cells that can differ between members. An alloy is one ordered arrangement. A stack with an electrode of pure Fe, Co or Ni has collinear spin, and any other has no spin, even if it's magnetic. These energies have no measured values to be checked against. Faces of nearly the same energy can have very different barriers, and the search can miss a lower one. Between HfO₂, Hf₀.₅Zr₀.₅O₂ and ZrO₂ on one electrode, beyond the usual shift between those films, 30% of the barriers differed by over 0.25 eV (14% of their mean), and the worst by 2.5 eV, which can reverse the change on switching. So such a difference may come from the face that was found, and not from the film or electrode."], "members": [{"member": "1 O removed for each outermost cation", "note": "The film is reconstructed at both faces, which can move a barrier by several tenths of an eV. It has doubts on a distorted electrode and spin.", "r²SCAN+rVV10": 2.75, "PBEsol": 2.73, "LDA": 3.2, "RPBE": 2.08}, {"member": "1/2 O removed for each outermost cation", "note": "Polarised upwards: All of its layers became distorted or tetragonal. Its middle is no longer one crystal: its layers differ, or its cells side by side do, as in domains. So no barrier or polarisation is given. The film is reconstructed at both faces, which can move a barrier by several tenths of an eV. It has doubts on a distorted electrode and spin. ", "r²SCAN+rVV10": 2.24, "PBEsol": 2.3, "LDA": 2.77, "RPBE": 1.61}, {"member": "1/2 O added for each outermost cation", "note": "The film is reconstructed at both faces, which can move a barrier by several tenths of an eV. It has doubts on spin.", "r²SCAN+rVV10": 0.57, "PBEsol": 0.53, "LDA": 0.2, "RPBE": 0.95}, {"member": "1 O added for each outermost cation", "note": "The film is reconstructed at both faces, which can move a barrier by several tenths of an eV. It has doubts on spin. ", "r²SCAN+rVV10": 0.57, "PBEsol": 0.51, "LDA": 0.17, "RPBE": 0.94}], "agreement": {"margin": 0.05, "all methods": {"on_each_member's_sign": {"agree": 4, "disagree": 0}, "on_each_pair's_order": {"agree": 5, "disagree": 0, "too_close_to_tell": 1}}, "PBEsol against r²SCAN+rVV10": {"on_each_member's_sign": {"agree": 4, "disagree": 0}, "on_each_pair's_order": {"agree": 5, "disagree": 0, "too_close_to_tell": 1}, "mean_difference": -0.015, "mean_absolute_difference_as_percent_of_the_mean_size": 2.9, "mean_absolute_difference_in_changes_between_members_as_percent_of_their_mean_size": 4.6}, "LDA against r²SCAN+rVV10": {"on_each_member's_sign": {"agree": 4, "disagree": 0}, "on_each_pair's_order": {"agree": 5, "disagree": 0, "too_close_to_tell": 1}, "mean_difference": 0.0525, "mean_absolute_difference_as_percent_of_the_mean_size": 28.5, "mean_absolute_difference_in_changes_between_members_as_percent_of_their_mean_size": 44.0}, "RPBE against r²SCAN+rVV10": {"on_each_member's_sign": {"agree": 4, "disagree": 0}, "on_each_pair's_order": {"agree": 5, "disagree": 0, "too_close_to_tell": 1}, "mean_difference": -0.138, "mean_absolute_difference_as_percent_of_the_mean_size": 33.4, "mean_absolute_difference_in_changes_between_members_as_percent_of_their_mean_size": 50.5}}}]}